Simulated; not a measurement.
{"formula": "Sc2CoCu", "space_group": "P4/mmm", "property": "plasma frequency and Fermi velocity", "method": {"name": "r²SCAN", "program": "The DFT code and BoltzTraP2 26.3.1", "known_error": "In our tests on 28 metals, its plasma frequencies missed the measured ones by 13% in the median and were mostly too high, most of all in the magnets Fe and FeSn, at 1.7 and 2.6 times the measured."}, "notes": ["BoltzTraP2 interpolated the bands from 960 irreducible k-points. The sums over the Fermi surface are at 300 K, without spin–orbit coupling. The plasma frequency is Drude's, unscreened. All electrons are taken to have one mean free path λ, which isn't calculated. Correlations that make electrons heavier are left out.", "These are the figures of the magnetic order that is given, and can change much with that order.", "The remaining notes are on the crystal's structure and ground state.", "r²SCAN can give a metal moments that are too large, or that the real one lacks, and can choose the wrong order."], "caution": "The crystal's structure or ground state is in some doubt; see the notes after the results.", "values": {"plasma_frequency_eV": 4.07, "rms_fermi_velocity_1e5_m_per_s": 4.47, "resistivity_times_mean_free_path_1e-16_ohm_m2": 14.1, "lowest_plasma_frequency_eV": 2.67, "highest_plasma_frequency_eV": 4.62, "resistivity_times_mean_free_path_along_best_axis_1e-16_ohm_m2": 11.5, "resistivity_times_mean_free_path_along_worst_axis_1e-16_ohm_m2": 25.7}, "structure": {"cell": {"a": 3.178, "c": 6.455}, "sites": [["Sc", "2g", 0, 0, 0.2381], ["Co", "1c", 0.5, 0.5, 0], ["Cu", "1d", 0.5, 0.5, 0.5]], "relaxed_in": "r²SCAN", "starting_structure": "a calculated one from the Alexandria database"}, "ground_state": {"method": "r²SCAN", "program": "dft", "energy_above_hull_meV_per_atom": 0, "magnetic_order": "antiferromagnetic"}, "notes_on_the_results": {"notes": ["The plasma frequency is 4.62 eV in the ab plane and 2.67 along c, with a root mean square of 4.07. On their own k-mesh, these sums have 0.52 states per eV and atom at the Fermi level.", "The resistivity times λ is 11.5 × 10⁻¹⁶ Ω m² in the ab plane and 25.7 along c, with a harmonic mean of 14.1.", "The remaining notes are on the crystal's structure and ground state.", "Learned potentials relaxed some other structures of this formula and put them higher, and DFT didn't calculate them, so one may still be lower."]}, "run_times": {"this_property": ["r²SCAN single point with band energies, 8 runs (8 atoms, 1,734 k-points, spin-polarised): from 18 s (bands at 77 k-points) to 31 s (bands at 480 k-points) on 16 vCPUs (AMD EPYC), summing to 3.7 min.", "BoltzTraP2, band interpolation and Boltzmann transport, 4 runs (8 atoms, 12 bands): from 6 s (77 irreducible k-points) to 14 s (960 irreducible k-points) on 4 vCPUs (AMD EPYC), summing to 35 s.", "Together these used 62 vCPU-minutes."]}}